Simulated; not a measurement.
{"series": "Ions by the loss of Cl from InClₙ(OH2), in the gas", "what_changes": "the number of Cl ligands, n", "about": "These values are gathered from the members' own records, and the series may have further members that aren't given here. A pair of members is compared in the methods that have both. The methods disagree on it if two put it in opposite orders, each by more than any stated margin, and it's otherwise too close to tell if one is within that margin. Signs are counted likewise. A percentage is null where the mean size is within the margin. Agreement between methods doesn't show that they're right.", "quantities": [{"quantity": "the threshold at 0 K of dissociative attachment, with the electron on what is lost, in eV"}, {"quantity": "the threshold at 0 K of dissociative ionisation, in eV", "methods_and_checks": ["A threshold is the least energy that an electron has to bring for the parts at rest, with no barrier or resonance calculated, and a negative one means that the step gives out energy. Single points in PySCF, in a triple-zeta basis with diffuse functions (quadruple zeta for CCSD(T)), on ωB97X-D3(BJ) structures, with a shared spin–orbit shift and, unless the value is vertical, zero-point energy. A member may never have been made. Each ion has the lowest form that any start reached. Other isomers weren't searched for, and may lie lower. The check that follows covers only the members that are marked as within it. On 16 measured thresholds of dissociative ionisation (of halomethanes, three hydrides and three carbonyls), ωB97M-V is off by a mean of 0.25 eV (2.1%), which passes the limit of 3% that was set beforehand, as do its trends."], "members": [{"member": "e⁻ + InCl(OH2) → In(OH2)⁺ + Cl + 2 e⁻", "ωB97M-V": 9.66, "PBE0-D3(BJ)": 9.67, "r²SCAN-D4": 9.81, "B2GP-PLYP-D3(BJ)": 9.6, "CCSD(T)": 9.61}, {"member": "e⁻ + InCl2(OH2) → InCl(OH2)⁺ + Cl + 2 e⁻", "ωB97M-V": 10.71, "PBE0-D3(BJ)": 10.66, "r²SCAN-D4": 10.77, "B2GP-PLYP-D3(BJ)": 10.61, "CCSD(T)": 10.66}, {"member": "e⁻ + InCl3(OH2) → InCl2(OH2)⁺ + Cl + 2 e⁻", "ωB97M-V": 11.1, "PBE0-D3(BJ)": 11.05, "r²SCAN-D4": 11.15, "B2GP-PLYP-D3(BJ)": 11.05, "CCSD(T)": 11.11}], "agreement": {"margin": 0.05, "all methods": {"on_each_member's_sign": {"agree": 3, "disagree": 0}, "on_each_pair's_order": {"agree": 3, "disagree": 0}}, "PBE0-D3(BJ) against ωB97M-V": {"on_each_member's_sign": {"agree": 3, "disagree": 0}, "on_each_pair's_order": {"agree": 3, "disagree": 0}, "mean_difference": -0.03, "mean_absolute_difference_as_percent_of_the_mean_size": 0.3, "mean_absolute_difference_in_changes_between_members_as_percent_of_their_mean_size": 4.2}, "r²SCAN-D4 against ωB97M-V": {"on_each_member's_sign": {"agree": 3, "disagree": 0}, "on_each_pair's_order": {"agree": 3, "disagree": 0}, "mean_difference": 0.0867, "mean_absolute_difference_as_percent_of_the_mean_size": 0.8, "mean_absolute_difference_in_changes_between_members_as_percent_of_their_mean_size": 6.9}, "B2GP-PLYP-D3(BJ) against ωB97M-V": {"on_each_member's_sign": {"agree": 3, "disagree": 0}, "on_each_pair's_order": {"agree": 3, "disagree": 0}, "mean_difference": -0.07, "mean_absolute_difference_as_percent_of_the_mean_size": 0.7, "mean_absolute_difference_in_changes_between_members_as_percent_of_their_mean_size": 3.5}, "CCSD(T) against ωB97M-V": {"on_each_member's_sign": {"agree": 3, "disagree": 0}, "on_each_pair's_order": {"agree": 3, "disagree": 0}, "mean_difference": -0.03, "mean_absolute_difference_as_percent_of_the_mean_size": 0.3, "mean_absolute_difference_in_changes_between_members_as_percent_of_their_mean_size": 4.2}}}, {"quantity": "the threshold at 0 K of dissociative attachment, with the electron on what remains, in eV"}]}